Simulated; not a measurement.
{"formula": "NiAuF6", "space_group": "R-3", "property": "a calculation that gave no result", "of": {"calculation": "spin-polarised G₀W₀", "settings": {"start": "r²SCAN+U"}}, "method": {"name": "spin-polarised G₀W₀, for the crystal as relaxed in r²SCAN+U (U = 2.4 eV on Ni)", "program": "VASP 6.6.1"}, "notes": ["The remaining notes are on the crystal's structure and ground state.", "r²SCAN+U can choose the wrong magnetic order, or give one to a crystal that really has none."], "caution": "The crystal's structure or ground state is in some doubt; see the notes after the results.", "structure": {"cell": {"a": 4.987, "c": 13.967}, "sites": [["Ni", "3a", 0, 0, 0], ["Au", "3b", 0, 0, 0.5], ["F", "18f", 0.0029, 0.3497, 0.7488]], "relaxed_in": "r²SCAN+U (U = 2.4 eV on Ni)", "starting_structure": "a calculated one, made by putting other elements into a structure from the Materials Project or the Crystallography Open Database and relaxing it with the learned potential PET-OMat"}, "ground_state": {"method": "r²SCAN+U", "program": "our DFT code", "energy_above_hull_meV_per_atom": 48, "magnetic_order": "ferrimagnetic"}, "notes_on_the_results": {"notes": ["In the starting functional the electrons settled in another magnetic state.", "The remaining notes are on the crystal's structure and ground state.", "A distortion to a lower symmetry strains the crystal by up to 2.9% and shifts atoms by up to 0.08 Å, which is averaged out in the structure that is given.", "The crystal has moments on Au, which has no U, and in our tests on such compounds the gap in r²SCAN+U was typically a third of HSE06's."]}, "run_times": {"this_calculation": ["VASP, G₀W₀@r²SCAN+U quasiparticle energies with their ground state (8 atoms, 2×2×2 k-mesh, 272 bands, 100 eV screening cutoff, spin-polarised): 5.0 min on 16 vCPUs (AMD EPYC)."]}}